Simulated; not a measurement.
{"material": "amorphous In₆₄Sn₃₁Zn₅ oxide", "family": "amorphous oxide semiconductors", "design": {"base": "In", "second": "Sn", "second_percent": 31, "third": "Zn", "third_percent": 5, "fourth": null, "fourth_percent": 0}, "nominal_atomic_percent": {"In": 24.33, "O": 61.98, "Sn": 11.79, "Zn": 1.9}, "method": "One cell of this glass, which learned potentials quenched from the melt and DFT then relaxed. One cell's values scatter about the glass's. Springs kept the hot anions from pairing. So fast a quench leaves more disorder than a real glass has, and the composition may really crystallise or unmix. VASP then calculated the cells in r²SCAN+rVV10 at one k-point, without spin. A cell counts as relaxed if no force is over 0.15 eV/Å. A learned potential proposes how the ions follow a strain or a field, and directions in which it slides are pinned. That can leave one cell's modulus a fifth too high. The moduli are Voigt's averages, an upper bound. Neighbours are counted within 1.32 times the cation's usual distance to its three nearest anions, and their means are over the cations. The mean bond length averages each kind of bond's median. The formation energy is from the elements' crystals and molecules, whose runs had their own cutoff and k-meshes, with no correction. The electrons' responses are plain r²SCAN's. ε∞ is from our DFT code, by perturbation theory on a 3×3×3 mesh, with the cells as VASP had relaxed them. The ions' part of κ is VASP's, with Born charges from a finite field at one k-point. The spectrum is VASP's, of independent electrons on a 3×3×3 mesh, with the empty bands raised by HSE06's shift. Tauc's line is fitted where α is 30,000 to 200,000 per cm, and no gap is given where it ends well below the cells' lowest transitions. The index is at 633 nm, from our DFT code's ε∞, with that spectrum's dispersion.", "check_against_measurements": {"summary": "Against measurements on dense films and bulk glasses of oxides and oxynitrides, this method's mean error, and its root-mean-square error in a change, were: density 1% low and 5% (45 cases); Young's modulus 18% low and 21% (29 cases); index 1% high and 3% (34 cases); dielectric constant κ 3% low and 37% (76 cases); Tauc gap 13% low and 23% (31 cases, and 1 with no value). Over amorphous materials of all sorts, they were 1% high and 2% for 50 bond lengths, and 1% high and 13% for 53 coordination numbers. No formation energy or thermal conductivity was compared. Those cases had ε∞ from VASP's finite field at one k-point, so the index and κ with our DFT code's ε∞ haven't been compared with measurements.", "properties": {"density": {"bar": "met", "least_change_taken_as_resolved": "12%"}, "Young's modulus": {"bar": "missed, with an error in a change of 21% (23% among films), against a bar of 11% and 64% for predicting no change", "least_change_taken_as_resolved": "26%"}, "refractive index": {"bar": "missed, with an error in a change of 4.1% among films, against a bar of 3.5% and 19% for predicting no change", "least_change_taken_as_resolved": "7%"}, "dielectric constant κ": {"bar": "missed, with an error in a change of 37% (45% among films), against a bar of 15% and 90% for predicting no change", "least_change_taken_as_resolved": "57%"}, "mean bond length": {"bar": "missed, with an error in a change of 2.7% among films, against a bar of 2% and 22% for predicting no change", "least_change_taken_as_resolved": "4%"}, "mean coordination number": {"bar": "missed, with an error in a change of 13% (15% among films), against a bar of 10% and 69% for predicting no change", "least_change_taken_as_resolved": "17%"}}}, "atoms_in_the_cell": {"In": 24, "O": 62, "Sn": 12, "Zn": 2}, "density_g_per_cm3": 6.81, "youngs_modulus_gpa": 112.827, "mean_coordination": 5.658, "mean_bond_length_angstrom": 2.131, "formation_energy_ev_per_atom": -1.762, "static_dielectric_constant": 17.162, "refractive_index": 2.218, "bulk_modulus_gpa": 117.981, "shear_modulus_gpa": 42.08, "electronic_dielectric_constant": 4.546, "hse06_gap_between_levels_at_gamma_ev": 2.047, "failures": [], "structure_from_the_learned_potential": {"cubic_cell_side_angstrom": 10.9, "positions_angstrom": {"In": [[10.66, 5.196, 3.62], [0.911, 8.851, 10.512], [7.903, 7.654, 10.0], [0.958, 2.64, 1.521], [8.474, 2.334, 2.987], [5.693, 8.04, 3.691], [9.588, 9.796, 8.359], [6.466, 10.691, 8.696], [2.223, 9.032, 3.267], [2.756, 6.135, 8.627], [4.97, 0.679, 2.988], [0.917, 8.398, 6.515], [10.506, 5.514, 10.633], [5.615, 4.125, 4.928], [4.284, 2.893, 7.835], [4.039, 3.277, 1.95], [0.234, 4.528, 7.233], [6.505, 2.559, 10.634], [10.574, 0.352, 4.801], [7.16, 10.643, 1.249], [1.085, 1.328, 7.781], [3.379, 0.229, 5.482], [5.865, 7.743, 7.326], [4.659, 8.75, 0.433]], "O": [[3.839, 8.171, 4.594], [2.382, 2.786, 3.172], [1.434, 1.283, 5.623], [0.883, 4.791, 1.919], [9.237, 6.526, 1.332], [0.189, 1.063, 0.182], [7.564, 8.87, 8.227], [4.867, 9.46, 8.104], [7.21, 0.658, 3.157], [5.554, 9.547, 2.235], [8.632, 4.409, 3.119], [8.107, 1.698, 0.826], [1.752, 6.652, 3.629], [7.886, 3.138, 9.038], [6.472, 4.391, 0.695], [5.578, 2.854, 3.29], [9.766, 8.639, 10.096], [0.798, 10.335, 8.827], [3.332, 7.966, 1.852], [4.061, 2.244, 5.793], [1.862, 8.069, 8.632], [0.713, 9.414, 4.64], [8.93, 5.895, 9.278], [6.39, 6.274, 8.933], [4.144, 6.575, 6.983], [0.516, 9.075, 1.843], [10.454, 1.441, 2.917], [1.448, 6.369, 6.461], [0.921, 5.224, 9.015], [3.579, 4.684, 4.77], [6.477, 6.999, 0.718], [7.118, 0.79, 6.949], [5.207, 1.305, 0.987], [7.47, 6.413, 6.429], [0.443, 4.024, 5.133], [6.691, 8.743, 5.517], [5.911, 5.814, 3.561], [3.076, 10.005, 10.576], [2.115, 3.41, 7.201], [3.938, 5.221, 1.266], [6.134, 3.91, 6.914], [10.127, 3.59, 0.423], [2.762, 2.557, 0.476], [4.144, 4.469, 9.265], [8.568, 0.606, 9.184], [2.531, 9.695, 6.608], [8.652, 1.693, 5.081], [5.333, 10.835, 4.889], [10.46, 2.576, 8.435], [6.455, 9.596, 10.534], [8.935, 9.766, 1.647], [9.067, 4.038, 6.77], [7.765, 7.586, 3.279], [3.033, 0.995, 8.431], [10.046, 7.097, 4.222], [5.368, 1.589, 9.225], [10.069, 0.448, 6.895], [8.928, 9.754, 4.649], [9.853, 8.207, 6.946], [1.135, 6.877, 0.261], [3.021, 0.043, 3.4], [4.021, 7.165, 10.094]], "Sn": [[2.31, 6.247, 1.715], [7.406, 5.77, 2.155], [2.946, 9.804, 8.542], [5.216, 5.647, 10.536], [9.632, 8.164, 2.506], [3.047, 6.493, 5.276], [7.668, 4.982, 7.921], [8.544, 7.83, 5.462], [7.297, 10.875, 5.109], [9.554, 2.061, 10.222], [2.273, 3.115, 5.143], [8.731, 2.027, 7.212]], "Zn": [[3.609, 1.108, 10.49], [10.493, 10.86, 1.58]]}}, "structure_relaxed_by_dft": {"cubic_cell_side_angstrom": 10.894, "positions_angstrom": {"In": [[10.651, 5.185, 3.623], [0.904, 8.837, 10.505], [7.891, 7.651, 9.998], [0.967, 2.64, 1.528], [8.437, 2.341, 2.994], [5.685, 8.044, 3.682], [9.573, 9.794, 8.357], [6.456, 10.684, 8.699], [2.226, 9.024, 3.259], [2.754, 6.121, 8.626], [4.973, 0.684, 2.999], [0.895, 8.39, 6.501], [10.493, 5.517, 10.616], [5.622, 4.119, 4.921], [4.292, 2.883, 7.825], [4.062, 3.265, 1.921], [0.243, 4.523, 7.225], [6.505, 2.564, 10.622], [10.572, 0.363, 4.798], [7.164, 10.636, 1.249], [1.082, 1.325, 7.781], [3.374, 0.223, 5.494], [5.85, 7.737, 7.319], [4.649, 8.754, 0.433]], "O": [[3.835, 8.17, 4.594], [2.417, 2.766, 3.161], [1.436, 1.284, 5.628], [0.897, 4.77, 1.933], [9.237, 6.518, 1.331], [0.199, 1.065, 0.192], [7.557, 8.865, 8.22], [4.86, 9.447, 8.11], [7.21, 0.64, 3.162], [5.543, 9.555, 2.232], [8.621, 4.412, 3.118], [8.102, 1.702, 0.834], [1.74, 6.661, 3.629], [7.88, 3.14, 9.024], [6.472, 4.393, 0.699], [5.614, 2.855, 3.278], [9.757, 8.62, 10.091], [0.787, 10.329, 8.822], [3.337, 7.953, 1.847], [4.08, 2.244, 5.779], [1.853, 8.055, 8.638], [0.709, 9.416, 4.628], [8.919, 5.893, 9.268], [6.38, 6.267, 8.924], [4.131, 6.568, 6.979], [0.525, 9.072, 1.836], [10.441, 1.466, 2.924], [1.43, 6.363, 6.45], [0.92, 5.216, 9.012], [3.587, 4.688, 4.762], [6.475, 7.0, 0.719], [7.12, 0.776, 6.959], [5.193, 1.335, 0.993], [7.462, 6.402, 6.414], [0.453, 4.008, 5.125], [6.678, 8.738, 5.516], [5.911, 5.816, 3.561], [3.073, 10.013, 10.569], [2.136, 3.426, 7.194], [3.937, 5.214, 1.256], [6.142, 3.891, 6.911], [10.118, 3.597, 0.423], [2.749, 2.574, 0.445], [4.159, 4.458, 9.259], [8.558, 0.601, 9.205], [2.531, 9.659, 6.598], [8.619, 1.713, 5.084], [5.327, 10.829, 4.906], [10.457, 2.576, 8.435], [6.448, 9.593, 10.53], [8.934, 9.76, 1.657], [9.07, 4.049, 6.76], [7.764, 7.593, 3.272], [3.044, 0.979, 8.385], [10.038, 7.087, 4.231], [5.361, 1.589, 9.22], [10.052, 0.457, 6.89], [8.929, 9.756, 4.673], [9.832, 8.191, 6.948], [1.127, 6.867, 0.274], [3.023, 0.036, 3.403], [4.019, 7.164, 10.08]], "Sn": [[2.309, 6.235, 1.721], [7.401, 5.77, 2.154], [2.94, 9.785, 8.533], [5.216, 5.648, 10.529], [9.637, 8.154, 2.505], [3.039, 6.491, 5.271], [7.662, 4.982, 7.91], [8.53, 7.828, 5.454], [7.29, 10.866, 5.113], [9.558, 2.06, 10.225], [2.288, 3.109, 5.131], [8.712, 2.04, 7.207]], "Zn": [[3.601, 1.114, 10.473], [10.497, 10.86, 1.604]]}}, "run_times": ["r²SCAN response to a field in our DFT code, 4 runs (97 to 100 atoms): 28 to 35 s each on one H100."]}